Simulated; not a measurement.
{"formula": "C15H13F2NO4", "space_group": "P-1", "property": "orbital make-up of the electronic states", "method": {"name": "r²SCAN+rVV10, with Löwdin's projections of the states", "program": "our DFT code", "known_error": "In our tests on 61 crystals, our DFT code and VASP agreed within 0.05 eV on a centre and 1 point on a share nine times in ten, but another choice of orbitals often changes a share by 10 to 60% of itself, and typically moves a centre by 0.1 eV, or by 0.3 for an early metal's d and 0.7 for a metal's p."}, "notes": ["Our DFT code projects the states on free atoms' orbitals, made orthogonal by Löwdin's method, and our own script averages over energy, so counts and shares are approximate.", "A shell's centre is the mean energy of the middle 80% of its filled states, over all its element's atoms, and its marks are the means around their 10% and 90% points. Its count includes its share of the bonds, so a formally empty shell has one too.", "What a shell has below the lowest energy that is counted, as in the 2s bands of N, O and F, is left out, so its count can be short.", "Energies are from the valence-band top, and states are counted down to −12 eV. A shell may have gaps between its marks, so its centre is a mean and needn't be a level. Weight in a distant band can pull a mark far out, and the centre too.", "The shares of the highest filled and the lowest empty state are means over any states that are degenerate with them. Those within 0.3 eV can differ, since a flatter band nearby can outweigh that state.", "The rest of the states lies in shells that aren't named, such as most elements' outer s, or in no orbital, as between the atoms.", "The remaining notes are on the crystal's structure and ground state.", "In a crystal of molecules, the gap in r²SCAN+rVV10 was typically 35 to 45% narrower than by G₀W₀ in our tests."], "structure": {"cell": {"a": 5.59, "b": 6.916, "c": 16.84, "alpha": 80.51, "beta": 88.15, "gamma": 81.95}, "sites": [["C", "2i", 0.0034, 0.2487, 0.0208], ["C", "2i", 0.0546, 0.2607, 0.8017], ["C", "2i", 0.0747, 0.7089, 0.0627], ["C", "2i", 0.092, 0.7535, 0.8385], ["C", "2i", 0.1402, 0.1522, 0.1814], ["C", "2i", 0.1613, 0.7047, 0.9184], ["C", "2i", 0.1694, 0.007, 0.5906], ["C", "2i", 0.1886, 0.6607, 0.2212], ["C", "2i", 0.238, 0.158, 0.0409], ["C", "2i", 0.2315, 0.4376, 0.3534], ["C", "2i", 0.2574, 0.6404, 0.3074], ["C", "2i", 0.2593, 0.4189, 0.4453], ["C", "2i", 0.3053, 0.1089, 0.121], ["C", "2i", 0.3083, 0.1786, 0.5652], ["C", "2i", 0.3472, 0.6096, 0.1625], ["H", "2i", -0.0208, 0.0478, 0.5748], ["H", "2i", 0.1433, 0.749, 0.337], ["H", "2i", 0.1925, 0.1129, 0.2439], ["H", "2i", 0.184, 0.963, 0.6557], ["H", "2i", 0.2193, 0.7221, 0.7908], ["H", "2i", 0.2419, 0.88, 0.5624], ["H", "2i", 0.2375, 0.3089, 0.5916], ["H", "2i", 0.3412, 0.6315, 0.9352], ["H", "2i", 0.3662, 0.1282, -0.0065], ["H", "2i", 0.4453, 0.6638, 0.3118], ["H", "2i", 0.4853, 0.0349, 0.1371], ["H", "2i", 0.5003, 0.1393, 0.5787], ["H", "2i", 0.5328, 0.5508, 0.1781], ["O", "2i", 0.0988, 0.2377, 0.8844], ["O", "2i", 0.2239, 0.2106, 0.7595], ["O", "2i", 0.2424, 0.5617, 0.4789], ["O", "2i", 0.2936, 0.2306, 0.4777], ["N", "2i", 0.2932, 0.6317, 0.0833], ["F", "2i", 0.008, 0.3881, 0.3406], ["F", "2i", 0.3959, 0.2984, 0.3249]], "relaxed_in": "r²SCAN+rVV10", "starting_structure": "a measured one from the Crystallography Open Database"}, "values": {"filled_shells": {"C 2p": {"electrons_per_atom": 2.6, "centre_eV": -5.0, "lower_mark_eV": -9.4, "upper_mark_eV": -1.3}, "H 1s": {"electrons_per_atom": 0.7, "centre_eV": -5.22, "lower_mark_eV": -9.8, "upper_mark_eV": -2.5}, "O 2p": {"electrons_per_atom": 4.4, "centre_eV": -4.08, "lower_mark_eV": -8.3, "upper_mark_eV": -1.2}, "N 2p": {"electrons_per_atom": 3.6, "centre_eV": -3.63, "lower_mark_eV": -9.7, "upper_mark_eV": -0.9}, "F 2p": {"electrons_per_atom": 5.2, "centre_eV": -5.52, "lower_mark_eV": -8.9, "upper_mark_eV": -3.5}}, "shares_within_0.3_eV_of_the_valence_band_top_percent": {"C 2p": 71, "N 2p": 14, "O 2p": 12, "H 1s": 1, "F 2p": 1, "the rest": 1}, "shares_within_0.3_eV_of_the_conduction_band_bottom_percent": {"C 2p": 81, "O 2p": 12, "N 2p": 3, "H 1s": 1, "the rest": 3}, "shares_of_the_highest_filled_state_percent": {"C 2p": 72, "N 2p": 14, "O 2p": 11, "H 1s": 2, "the rest": 1}, "shares_of_the_lowest_empty_state_percent": {"C 2p": 81, "O 2p": 13, "N 2p": 2, "H 1s": 1, "the rest": 3}}, "ground_state": {"method": "r²SCAN+rVV10", "program": "our DFT code", "energy_above_hull_meV_per_atom": 268, "magnetic_order": "none"}, "notes_on_the_results": {"notes": ["The remaining notes are on the crystal's structure and ground state.", "Its volume ends 7% smaller than in the measured structure from which it began. The calculation leaves out thermal and zero-point expansion."]}, "run_times": {"this_property": ["Our DFT code, r²SCAN+rVV10 single point with density of states (70 atoms, 60 k-points, 320-point k-mesh for the density of states): 4.6 min on 16 vCPUs (Intel Xeon)."]}}